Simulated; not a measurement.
{"formula": "CaMn2O(PO4)2", "space_group": "Pnma", "property": "magnetic ground state among collinear orders", "method": {"name": "r²SCAN+U (U = 1.7 eV on Mn)", "program": "dft", "known_error": "On oxides and halides with a U in our tests, it told rightly whether a magnet has a net moment or is an antiferromagnet in 158 of 184, missed measured ordered moments by 0.3 μB on average, and gave an order to 10 of 11 that really have none. Its competing phases and elements may have used any of our builds. Put on one zero, their energies agreed within 0.13 meV per atom in nine of ten, but about one magnetic run in fifty ended in another state."}, "notes": ["The moments are spins alone, and a site's is that within a sphere whose radius is about 0.4 of its atom's shortest bond.", "A label such as Mn1 counts that element's sites, in the structure's order.", "In our tests on oxides, the gap in r²SCAN with a U missed measured ones by 0.5 eV on average, and was about as often too wide as too narrow."], "caution": "Some of these results are doubtful; see the notes after them.", "structure": {"cell": {"a": 13.962, "b": 6.502, "c": 7.339}, "sites": [["Ca", "4c", 0.2151, 0.25, 0.1072], ["Mn", "4a", 0, 0, 0], ["Mn", "4c", 0.1157, 0.25, 0.6501], ["P", "4c", 0.3045, 0.25, 0.5865], ["P", "4c", 0.433, 0.25, 0.1201], ["O", "4c", -0.0061, 0.25, 0.5527], ["O", "4c", 0.054, 0.25, 0.8936], ["O", "4c", 0.2308, 0.25, 0.4325], ["O", "4c", 0.2412, 0.25, 0.7625], ["O", "4c", 0.4958, 0.25, 0.291], ["O", "8d", 0.1349, 0.5632, 0.62], ["O", "8d", 0.1324, 0.5574, 0.0861]], "relaxed_in": "r²SCAN+U (U = 1.7 eV on Mn)", "starting_structure": "a calculated one from the Materials Project"}, "values": {"magnetic_order": "ferromagnetic", "kind_of_order_is_decided_in_this_method": false, "net_moment_μB_per_formula_unit": 8.0, "magnetisation_T": 0.56, "site_moments_μB": {"Mn1": 3.51, "Mn2": 3.27, "O2": -0.06, "O4": -0.04, "O5": 0.06}, "list_of_orders": [{"order": "parallel spins", "energy_meV_per_magnetic_atom": 0}, {"order": "spins opposed in none of the Mn1–Mn1 pairs at 3.25 Å, none of the Mn1–Mn2 pairs at 3.44 Å, all of the Mn2–Mn2 pairs at 5.09 Å and half of the Mn1–Mn2 pairs at 5.71 Å", "energy_meV_per_magnetic_atom": 0.9}, {"order": "spins opposed in none of the Mn1–Mn1 pairs at 3.25 Å, none of the Mn1–Mn2 pairs at 3.44 Å, none of the Mn2–Mn2 pairs at 5.09 Å and all of the Mn1–Mn2 pairs at 5.71 Å", "energy_meV_per_magnetic_atom": 1.4}, {"order": "spins opposed in all of the Mn1–Mn1 pairs at 3.25 Å, half of the Mn1–Mn2 pairs at 3.44 Å, none of the Mn2–Mn2 pairs at 5.09 Å and half of the Mn1–Mn2 pairs at 5.71 Å", "energy_meV_per_magnetic_atom": 33}]}, "ground_state": {"method": "r²SCAN+U", "program": "dft", "energy_above_hull_meV_per_atom": 4}, "notes_on_the_results": {"notes": ["By their coarse meshes of k-points, the list's energies can be several meV off.", "The magnetic order is undecided, since the lowest states are too close to rank with confidence. One of them has opposed spins and no net moment, and the values are for another.", "This is the lowest state found from 33 collinear starts. The list's distances and energies, per Mn, are from rougher runs with fewer k-points, on the structure relaxed from parallel spins. With the full k-points, and relaxed only where that promised a gain, the best other state lies 0.9 meV per Mn higher. The gap depends on the order: in r²SCAN+U and on the same k-points, another state, with opposed spins and no net moment, has a gap that is 0.08 eV wider. The list leaves out further states, from +8.6 up.", "The electrons with a U may settle in several states, and this is the lowest that a search found in this cell."]}}